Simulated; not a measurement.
{"formula": "TaW", "space_group": "Pm-3m", "property": "dilute substitutional solute", "of": {"solute": "Si"}, "method": {"name": "r²SCAN supercell, relaxed in a fixed cell and corrected for its strain", "program": "dft", "known_error": "In pure non-magnetic metals, plain r²SCAN missed 22 measured heats of solution by 0.13 eV on average and up to 0.5, 32 changes of volume by 0.6 Å³ and up to 3.8, with transition metals' the worst, and 18 bindings with a vacancy by 0.07 eV and up to 0.2, and all three heats at saturation were 0.3 to 0.7 eV too high; no compound was checked."}, "notes": ["One atom of Si took the place of one of W or Ta in a supercell of 54 atoms that repeats every 9.7 Å, and the atoms were relaxed in the fixed cell. Each of two unlike sites was calculated.", "The values leave out spin–orbit coupling."], "structure": {"cell": {"a": 3.227}, "sites": [["Ta", "1a", 0, 0, 0], ["W", "1b", 0.5, 0.5, 0.5]], "relaxed_in": "r²SCAN", "starting_structure": "a calculated one from the Open Quantum Materials Database"}, "values": {"replaces": "W", "heat_of_solution_from_its_element_eV": -0.68, "chemical_potential_of_the_replaced_atom_for_that_heat_from_its_element_eV": -0.18, "heat_of_solution_at_saturation_eV": 1.17, "change_of_volume_Å3_per_solute_atom": -1.7, "strongest_binding_with_a_neighbouring_vacancy_that_is_not_rare_at_that_chemical_potential_eV": 0.26, "that_vacancy_is_of": "W"}, "ground_state": {"method": "r²SCAN", "program": "dft", "energy_above_hull_meV_per_atom": 9, "magnetic_order": "none"}, "notes_on_the_results": {"notes": ["Its heat of solution on W is −0.68 eV, counted from Si (space group Fd-3m), so dissolving it gives off heat. That is for the growth of the host that favours the solute most, with a chemical potential, counted from the element at 0 K, of −0.18 eV for W, in equilibrium with solid Ta₂W from Alexandria and solid Ta₄W₅ (structure by analogy). The heat would be 0.65 eV on Ta, in the growth that favours each. At saturation the heat on W is 1.17 eV, with chemical potentials, counted from the elements at 0 K, of −1.85 eV for Si and −0.18 eV for W, in equilibrium with solid Ta₂W from Alexandria, solid Ta₄W₅ (structure by analogy) and solid Ta₃Si from the Materials Project. That heat depends on how stable solid Ta₂W and solid Ta₄W₅ really are, for which only a predicted structure was used. The higher the heat at saturation, the less dissolves.", "With the Si on W, relaxing moves the nearest atoms: 8 Ta by under 0.01 Å; 6 W by 0.02 Å inwards. The Si stays on the site, and as nearest neighbours has 8 Ta at 2.80 Å and 6 W at 3.20 Å. By the cell's stress and the host's bulk modulus, each atom of Si would shrink the crystal by 1.7 Å³, or 10% of a mean atom's volume. This state has no moments, and no run started with one on the solute.", "On Ta the Si would change the volume by −3.9 Å³, and has 8 W at 2.77 Å and 6 Ta at 3.20 Å.", "Its binding energy with a vacancy of W at 3.23 Å is 0.26 eV, so they attract. There the Si, which is on W, moves 0.06 Å away from the empty site. With other neighbours it is 0.52 eV for Ta at 2.79 Å. Each is counted from the solute and the vacancy in cells of their own, with every cell corrected for its strain. A lone vacancy takes 3.03 eV on W and 5.02 eV on Ta, in the growth for which the heat of solution is given. A kind that takes over 0.3 eV more than the cheapest is rare, and its binding doesn't count.", "No site between the atoms was calculated. Each cell was relaxed again after the Si, or a lone vacancy's neighbour, had been pushed 0.3 Å off its place, so that no symmetry could hold it. That gained no more than 0.02 eV. A lower form may still have been missed. Zero-point motion and the entropy of vibrations are left out.", "The remaining notes are on the crystal's structure and ground state.", "The crystal lies 9 meV per atom above another structure of this formula, one from OQMD in space group Imma."]}, "run_times": {"this_property": ["Choice of a supercell: 4 s on 16 vCPUs (AMD EPYC).", "r²SCAN single point, 3 runs (2 atoms, 6,912 k-points): 8 to 10 s each on 4 vCPUs (Intel Xeon), summing to 28 s.", "r²SCAN single point, 12 runs: from 24 s (54 atoms, 3×3×3 k-mesh, spin-polarised) to 2.9 min (53 atoms, 256 k-points) on 16 vCPUs, summing to 13 min.", "r²SCAN relaxation in a fixed cell, 18 runs (3×3×3 k-mesh): from 10 s to 3.9 min (both of those: 54 atoms, 5 steps) on 16 vCPUs, summing to 22 min.", "Together these used 9.4 vCPU-hours.", "Its runs, timed or not, include those on the perfect crystal, but not any shared ones behind its elements' energies and its competing phases."]}}